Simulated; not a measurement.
{"formula": "Tl2BaRuF8", "space_group": "P2/m", "property": "magnetic ground state among collinear orders", "method": {"name": "r²SCAN", "program": "dft", "known_error": "On insulators without a U in our tests, it told rightly whether a magnet has a net moment or is an antiferromagnet in 124 of 135, missed measured ordered moments by 0.4 μB on average, and gave an order to 9 of 22 that really have none. Its competing phases and elements may have used any of our builds. Put on one zero, their energies agreed within 0.13 meV per atom in nine of ten, but about one magnetic run in fifty ended in another state."}, "notes": ["The moments are spins alone, and a site's is that within a sphere whose radius is about 0.4 of its atom's shortest bond. That holds only a third to three quarters of a 4d or 5d ion's spin.", "A label such as F2 counts that element's sites, in the structure's order.", "The values with spin–orbit coupling rest on a further run, with no atom moved and the spins started along c. All the others leave it out.", "The magnetic orders were compared without spin–orbit coupling, which is strong on Ru, and can change which is lowest."], "caution": "Some of these results are doubtful; see the notes after them.", "values": {"magnetic_order": "antiferromagnetic", "kind_of_order_is_decided_in_this_method": true, "net_moment_μB_per_formula_unit": 0.0, "site_moments_μB": {"Ru": [1.13, -1.13], "F2": [0.12, -0.12]}, "with_spin_orbit": {"sizes_of_spin_moments_μB": {"Ru": 1.13}}, "without_it_on_the_same_k_points": {"sizes_of_spin_moments_μB": {"Ru": 1.14}}, "list_of_orders": [{"order": "the ground state's order (spins opposed in none of the Ru–Ru pairs at 4.51 Å, all at 6.36 Å and none at 7.80 Å)", "energy_meV_per_magnetic_atom": -1.7}, {"order": "spins opposed in none of the Ru–Ru pairs at 4.51 Å, all at 6.36 Å and all at 7.80 Å", "energy_meV_per_magnetic_atom": -1.7}, {"order": "spins opposed in all of the Ru–Ru pairs at 4.51 Å, none at 6.36 Å and all at 7.80 Å", "energy_meV_per_magnetic_atom": -1.7}, {"order": "spins opposed in all of the Ru–Ru pairs at 4.51 Å, none at 6.36 Å and none at 7.80 Å", "energy_meV_per_magnetic_atom": -1.6}, {"order": "parallel spins", "energy_meV_per_magnetic_atom": 0}]}, "structure": {"cell": {"a": 4.514, "b": 7.799, "c": 6.36, "beta": 95.07}, "sites": [["Tl", "2i", 0, 0.2608, 0], ["Ba", "1g", 0.5, 0, 0.5], ["Ru", "1h", 0.5, 0.5, 0.5], ["F", "2m", -0.0066, 0, 0.2602], ["F", "2n", 0.1365, 0.5, 0.3339], ["F", "4o", 0.3997, 0.3107, 0.6857]], "relaxed_in": "r²SCAN", "starting_structure": "a calculated one from the Alexandria database"}, "ground_state": {"method": "r²SCAN", "program": "dft", "energy_above_hull_meV_per_atom": 68}, "notes_on_the_results": {"notes": ["By their coarse meshes of k-points, the list's energies can be several meV off.", "Spins are parallel out to 4.51 Å, and opposed in all of the Ru–Ru pairs at 6.36 Å and in all at 7.47 Å. The spins form alternating (001) layers, 6.3 Å apart.", "This is the lowest state found from nine collinear starts. The list's distances and energies, per Ru, are from rougher runs with fewer k-points, on the structure relaxed from parallel spins. With the full k-points, and relaxed only where that promised a gain, this state lies 1.7 meV per Ru below parallel spins. Relaxing this order promised next to no gain, so its structure is the one to which the parallel start relaxed. The list leaves out further states, from −0.3 up.", "Without a U, the gap in r²SCAN of a compound with moments on an open d shell can be several times too narrow."]}}